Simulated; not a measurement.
{"formula": "Ni5Zn2Si", "space_group": "I4/mmm", "property": "band gap", "method": {"name": "HSE06, without phonons or spin–orbit coupling", "program": "dft", "known_error": "In our tests HSE06 closed several narrow gaps, of up to 0.3 eV, and an optical one of 0.75 eV. A zero can also be false where the real crystal has a lower symmetry."}, "values": {"band_gap_eV": 0.0}, "structure": {"cell": {"a": 3.671, "c": 13.079}, "sites": [["Ni", "2a", 0, 0, 0], ["Ni", "8g", 0, 0.5, 0.1183], ["Zn", "4e", 0, 0, 0.2473], ["Si", "2b", 0, 0, 0.5]], "relaxed_in": "r²SCAN", "starting_structure": "a calculated one from the Alexandria database"}, "ground_state": {"method": "r²SCAN", "program": "dft", "energy_above_hull_meV_per_atom": 39, "band_gap_eV": 0.0, "magnetic_order": "none"}, "run_times": {"this_property": ["HSE06 single point with band energies (8 atoms, 243 k-points, bands at 7 k-points): 2.4 min on 16 vCPUs (AMD EPYC)."]}}